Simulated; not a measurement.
{"formula": "C9H12N6O5", "space_group": "P-1", "property": "relaxed structure and formation energy", "method": {"name": "r²SCAN+rVV10", "program": "dft", "known_error": "On molecular and organic crystals with hydrogen in our tests, none with a Hubbard U, it put 14 formation energies 0.1 eV per atom below their measured enthalpies, and made volumes 5% too small, on average. Its competing phases and elements may have used any of our builds. Put on one zero, their energies agreed within 0.13 meV per atom in nine of ten, but about one magnetic run in fifty ended in another state."}, "notes": ["The hull is built from a list of measured and predicted phases of these elements, in the same method. Most of those were relaxed by a learned potential and then loosely by DFT, which in a few left the potential's cell as it was.", "The formation energy leaves out zero-point energy, which matters with so much hydrogen, and in our tests those of compounds rich in N–H bonds lay 0.06 to 0.19 eV per atom below their measured enthalpies.", "The cohesive energy is relative to free atoms, and not to free molecules.", "An organic compound can lie far above the hull and still keep, since its bonds change only over high barriers.", "The groups are judged by their atoms' distances, and leave out bonds to metals.", "A label such as C1 counts that element's sites, in the structure's order.", "The formation energy is relative to graphite, H₂ molecules, O₂ molecules and N₂ molecules.", "Our list of phases has no other structure of this formula, so none was compared.", "In a crystal of molecules, the gap in r²SCAN+rVV10 was typically 35 to 45% narrower than by G₀W₀ in our tests."], "values": {"formation_energy_eV_per_atom": -0.371, "energy_above_hull_meV_per_atom": 204, "cohesive_energy_eV_per_atom": 4.76, "band_gap_eV": 2.03, "gap_is_direct": false, "least_direct_gap_eV": 2.07, "density_g_per_cm3": 1.72, "volume_Å3_per_atom": 8.57, "magnetic_order": "none", "covalent_groups_of_non_metals_per_formula_unit": {"C9H12N6O5": 1}, "dimensions_of_bonding": 0, "is_polar": false, "nearest_neighbours_Å": {"H–N": 1.01, "H–O": 1.03, "C–H": 1.09, "C–O": 1.22, "O–N": 1.26, "C–N": 1.32}, "neighbours": {"C1": "2 N at 1.32 and 1.34 Å and 1 C at 1.44 Å", "C2": "3 N (2 at 1.33 and 1 at 1.37 Å)", "C3 and C6": "2 H at 1.09 Å (109° apart), 1 N at 1.44 to 1.45 Å and 1 C at 1.52 Å (N–C–C 112°)", "C4": "1 N at 1.34 Å and 2 C at 1.44 and 1.45 Å", "C5 and C7": "1 O at 1.23 to 1.24 Å, 1 N at 1.34 to 1.39 Å and 1 C at 1.45 to 1.52 Å", "C8": "3 H at 1.09 Å and 1 N at 1.46 Å", "C9": "2 O at 1.22 and 1.32 Å (124° apart) and 1 C at 1.52 Å", "H1 and H8": "1 N at 1.01 to 1.02 Å, facing 1 O at 1.80 to 1.88 Å (N–H···O 129 to 164°)", "H2": "1 N at 1.03 Å, facing 1 O at 1.74 Å (N–H···O 157°)", "H3, H4, H6, H7, H9, H10 and H12": "1 C at 1.09 Å", "H5": "1 N at 1.01 Å, facing 1 O at 2.09 Å (N–H···O 135°)", "H11": "1 O at 1.03 Å, facing 1 N at 1.65 Å (O–H···N 171°)", "O1": "1 N at 1.26 Å", "O2, O4 and O5": "1 C at 1.22 to 1.24 Å", "O3": "1 H at 1.03 Å and 1 C at 1.32 Å", "N1 and N4": "1 H at 1.01 to 1.03 Å and 2 C at 1.33 to 1.45 Å (C–N–C 119 to 123°)", "N2": "2 C at 1.33 and 1.34 Å (119° apart)", "N3": "2 H at 1.01 and 1.02 Å (122° apart) and 1 C at 1.32 Å", "N5": "1 O at 1.26 Å and 1 C at 1.34 Å (O–N–C 120°)", "N6": "3 C (1 at 1.37, 1 at 1.39 and 1 at 1.46 Å)"}, "lowest_mixture_of_other_formulas": [{"formula": "NH4CH2O2N", "space_group": "Ibam", "share_of_atoms": 0.473, "formation_energy_eV_per_atom": -0.731, "structure_is_from": "the Materials Project"}, {"formula": "NH4HCO3", "space_group": "Pccn", "share_of_atoms": 0.234, "formation_energy_eV_per_atom": -0.965, "structure_is_from": "the Materials Project"}, {"formula": "C", "share_of_atoms": 0.215}, {"formula": "N2", "space_group": "P4_2/mnm", "share_of_atoms": 0.078, "formation_energy_eV_per_atom": -0.047, "structure_is_from": "the Materials Project"}], "energy_above_that_mixture_meV_per_atom": 204}, "structure": {"cell": {"a": 7.41, "b": 8.112, "c": 9.557, "alpha": 80.31, "beta": 89.08, "gamma": 75.64}, "sites": [["C", "2i", 0.0052, 0.2666, 0.0059], ["C", "2i", 0.0793, 0.8594, 0.1722], ["C", "2i", 0.1565, 0.0215, 0.6649], ["C", "2i", 0.1828, 0.6976, 0.9448], ["C", "2i", 0.1887, 0.1582, 0.5436], ["C", "2i", 0.2304, 0.4416, 0.4643], ["C", "2i", 0.3212, 0.7574, 0.0143], ["C", "2i", 0.3964, 0.8926, 0.2091], ["C", "2i", 0.4148, 0.3904, 0.3918], ["H", "2i", 0.0993, 0.3657, 0.1594], ["H", "2i", 0.1246, 0.9862, 0.334], ["H", "2i", 0.1176, 0.4731, 0.3847], ["H", "2i", 0.18, 0.9002, 0.6248], ["H", "2i", 0.1998, 0.3299, 0.6782], ["H", "2i", 0.2296, 0.5564, 0.5101], ["H", "2i", 0.2548, 0.0058, 0.7526], ["H", "2i", 0.2698, 0.2869, 0.038], ["H", "2i", 0.355, 0.0312, 0.2089], ["H", "2i", 0.4102, 0.8231, 0.3181], ["H", "2i", 0.4642, 0.5673, 0.7855], ["H", "2i", 0.472, 0.1394, 0.8439], ["O", "2i", 0.1398, 0.5507, 0.773], ["O", "2i", 0.1958, 0.1345, 0.419], ["O", "2i", 0.408, 0.4698, 0.2591], ["O", "2i", 0.447, 0.7094, 0.5486], ["O", "2i", 0.4825, 0.7393, 0.9759], ["N", "2i", 0.0328, 0.9362, 0.285], ["N", "2i", 0.051, 0.19, 0.8921], ["N", "2i", 0.1369, 0.3087, 0.073], ["N", "2i", 0.2059, 0.3072, 0.5768], ["N", "2i", 0.2484, 0.6087, 0.841], ["N", "2i", 0.2599, 0.84, 0.1289]], "relaxed_in": "r²SCAN+rVV10", "before_relaxation": {"source": "a measured one from the Crystallography Open Database", "space_group": "P-1", "cell": {"a": 7.473, "b": 8.236, "c": 9.668, "alpha": 81.21, "beta": 88.72, "gamma": 76.17}, "sites": [["C", "2i", 0.0068, 0.2664, 0.0055], ["C", "2i", 0.0767, 0.8594, 0.1713], ["C", "2i", 0.1581, 0.0233, 0.6662], ["C", "2i", 0.1799, 0.6975, 0.9449], ["C", "2i", 0.1881, 0.1563, 0.5467], ["C", "2i", 0.2292, 0.4355, 0.4674], ["C", "2i", 0.3177, 0.7559, 0.0143], ["C", "2i", 0.3936, 0.8909, 0.2083], ["C", "2i", 0.4118, 0.3857, 0.3948], ["H", "2i", 0.1113, 0.359, 0.1458], ["H", "2i", 0.117, 0.9653, 0.3268], ["H", "2i", 0.1273, 0.4584, 0.3981], ["H", "2i", 0.1838, 0.9118, 0.6337], ["H", "2i", 0.2015, 0.3217, 0.6663], ["H", "2i", 0.2236, 0.5409, 0.5065], ["H", "2i", 0.2455, 0.0157, 0.7437], ["H", "2i", 0.2517, 0.2857, 0.0412], ["H", "2i", 0.3574, 0.0138, 0.206], ["H", "2i", 0.3988, 0.8345, 0.3056], ["H", "2i", 0.4659, 0.5795, 0.7791], ["H", "2i", 0.4848, 0.1403, 0.8337], ["O", "2i", 0.1341, 0.5538, 0.7729], ["O", "2i", 0.1935, 0.1308, 0.424], ["O", "2i", 0.4047, 0.464, 0.2638], ["O", "2i", 0.452, 0.7094, 0.5492], ["O", "2i", 0.4782, 0.738, 0.9767], ["N", "2i", 0.0304, 0.9368, 0.2823], ["N", "2i", 0.0528, 0.1892, 0.8926], ["N", "2i", 0.1378, 0.3084, 0.0715], ["N", "2i", 0.205, 0.3044, 0.5786], ["N", "2i", 0.2451, 0.6108, 0.8407], ["N", "2i", 0.2572, 0.8376, 0.1286]]}}, "measured": ["Measured at 150 K: a = 7.473 Å, b = 8.236 Å, c = 9.668 Å, α = 81.21°, β = 88.72° and γ = 76.17° (Low et al., Acta Crystallographica E, 2002; COD 2201282). The relaxed volume is 4.0% smaller. In the measured cell, the relaxed fractional coordinates put every atom but H within 0.07 Å of its measured place, and every H within 0.22 Å. A measured place of H is often rough, above all where it was found with X-rays, which hardly see H and put it too near the atom that it is bonded to."], "notes_on_the_results": {"notes": ["DFT reaches this structure both by itself and after a learned potential has taken the relaxation's first steps. No distortion of lower symmetry was looked for, except any that an order of spins or orbitals brings, so the crystal may be unstable against one.", "The strongest bonds, judged by their lengths, form separate C₉H₁₂O₅N₆ groups, and the shortest contact between those is H–N at 1.65 Å. Between atoms other than H it is O–N at 2.67 Å.", "No moments survive from a start with parallel spins.", "The band gap is indirect, from the zone-boundary point k = (0.5, 0.5, 0.5) to the zone-boundary point k = (0, 0.5, 0.5). The least direct gap lies at the zone-boundary point k = (0, 0.5, 0.5). Here k is in the reciprocal axes of the conventional cell."]}, "run_times": {"relaxation_and_ground_state": ["The learned potential PET-MAD, first guess at the structure, which DFT may not use (64 atoms): 31 s on 4 vCPUs (Intel Xeon).", "r²SCAN+rVV10 single point, 2 runs (64 atoms, 18 k-points, spin-polarised): 9 s each on 16 vCPUs (AMD EPYC).", "r²SCAN+rVV10 relaxation, 4 runs (64 atoms): from 15 s (12 k-points, 11 steps) to 28 s (12 k-points, 7 steps) on 16 vCPUs, summing to 85 s.", "r²SCAN+rVV10 single point with band energies, 3 runs (64 atoms, 18 k-points): from 18 s (bands at 15 k-points) to 52 s (bands at 67 k-points) on 16 vCPUs, summing to 89 s.", "Together these used 53 vCPU-minutes."]}}